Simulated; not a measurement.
{"formula": "SrIrGa3Al", "space_group": "Pmma", "property": "Bader charges", "method": {"name": "r²SCAN, with Bader's analysis of the density", "program": "our DFT code", "known_error": "In our tests on over 100 crystals, our DFT code's and VASP's mean charges of an element differed by 0.01 e in the median, and by about 0.3 e at most, in perchlorates, where our DFT code's match a calculation with all the electrons."}, "notes": ["Sites are numbered by element in the order of the structure's list, and are given only where an element's atoms differ by 0.05 e or more.", "A Bader charge is not an oxidation state: in a salt it's usually smaller, and in an alloy it also counts how the atoms share the space.", "Our own script averages the atoms' charges, and gives any maximum of the density on a bond between two like atoms of a non-metal or metalloid to those atoms.", "Electrons between the atoms, as in an electride, count as an atom's unless the density has a maximum there.", "The values leave out spin–orbit coupling."], "structure": {"cell": {"a": 7.876, "b": 4.073, "c": 7.289}, "sites": [["Sr", "2e", 0.25, 0, 0.3924], ["Ir", "2e", 0.25, 0, 0.8208], ["Ga", "2f", 0.25, 0.5, 0.0588], ["Ga", "4j", 0.0646, 0.5, 0.7126], ["Al", "2a", 0, 0, 0]], "relaxed_in": "r²SCAN", "starting_structure": "a calculated one from the Open Quantum Materials Database"}, "values": {"mean_charges_e": {"Sr": 1.34, "Ir": -2.63, "Ga": -0.17, "Al": 1.8}, "charges_of_unlike_sites_e": {"Ga1": -0.25, "Ga2": -0.13}, "mean_basin_volumes_Å3": {"Sr": 18.9, "Ir": 28.5, "Ga": 20.5, "Al": 8.0}}, "ground_state": {"method": "r²SCAN", "program": "our DFT code", "energy_above_hull_meV_per_atom": 106, "magnetic_order": "none"}, "run_times": {"this_property": ["Our DFT code, r²SCAN single point with Bader charges (12 atoms, 360 k-points): 38 s on 4 vCPUs (AMD EPYC)."]}}